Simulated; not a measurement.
{"formula": "Rb3Sc2US6", "space_group": "C2/m", "property": "Bader charges", "method": {"name": "r²SCAN+rVV10, with Bader's analysis of the density", "program": "our DFT code", "known_error": "In our tests on over 100 crystals, our DFT code's and VASP's mean charges of an element differed by 0.01 e in the median, and by about 0.3 e at most, in perchlorates, where our DFT code's match a calculation with all the electrons."}, "notes": ["A Bader charge is not an oxidation state: in a salt it's usually smaller, and in an alloy it also counts how the atoms share the space.", "Our own script averages the atoms' charges, and gives any maximum of the density on a bond between two like atoms of a non-metal or metalloid to those atoms.", "The values leave out spin–orbit coupling.", "The remaining notes are on the crystal's structure and ground state.", "A partly filled 5f shell has several states in r²SCAN, and a calculation can end in one that is up to 0.1 eV per atom above the lowest, with another gap and another ranking of the magnetic orders.", "The ground state's moments on uranium are the spins alone, without the orbital moments that spin–orbit coupling brings. The real moments on uranium, and their order, may be quite different, or they may vanish.", "r²SCAN puts the filled 5f levels of uranium too high and the empty ones too low, so the real gap may be much wider than r²SCAN's.", "r²SCAN+rVV10 can choose the wrong magnetic order, or give one to a crystal that really has none."], "caution": "The crystal's structure or ground state is in some doubt; see the notes after the results.", "values": {"mean_charges_e": {"Rb": 0.79, "Sc": 1.87, "U": 1.97, "S": -1.35}, "mean_basin_volumes_Å3": {"Rb": 26.5, "Sc": 10.6, "U": 20.9, "S": 30.8}}, "structure": {"cell": {"a": 6.832, "b": 11.832, "c": 7.923, "beta": 106.74}, "sites": [["Rb", "2a", 0, 0, 0], ["Rb", "4g", 0, 0.3363, 0], ["Sc", "4h", 0, 0.1669, 0.5], ["U", "2d", 0, 0.5, 0.5], ["S", "4i", 0.2118, 0, 0.688], ["S", "8j", 0.2386, 0.3245, 0.6892]], "relaxed_in": "r²SCAN+rVV10", "starting_structure": "a calculated one from the Alexandria database"}, "ground_state": {"method": "r²SCAN+rVV10", "program": "our DFT code", "energy_above_hull_meV_per_atom": 13, "magnetic_order": "ferromagnetic", "kind_of_order_is_decided_in_this_method": false}, "notes_on_the_results": {"notes": ["The remaining notes are on the crystal's structure and ground state.", "The magnetic order is undecided, since the lowest states are too close to rank with confidence."]}, "run_times": {"this_property": ["Our DFT code, r²SCAN+rVV10 single point with Bader charges (12 atoms, 480 k-points, spin-polarised): 2.3 min on 16 vCPUs (Intel Xeon)."]}}